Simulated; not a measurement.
{"formula": "KLi2VO4", "space_group": "I-42m", "property": "effective masses", "method": {"name": "r²SCAN without spin–orbit coupling or phonons, as the bare bands' conductivity masses, averaged over each edge's carriers at 300 K", "program": "The DFT code and BoltzTraP2 26.3.1"}, "notes": ["A carrier's mass is the harmonic mean over directions.", "The distance to the next band is the least at one k-point, among the states within 0.1 eV of the edge.", "Coordinates of k are in the reciprocal axes of the conventional cell.", "The remaining notes are on the crystal's structure and ground state.", "In a chromate or an alkali metal's vanadate, the gap in r²SCAN can be too wide, as four were by 15 to 23% in our tests."], "caution": "Some of these results are doubtful; see the notes after them.", "structure": {"cell": {"a": 5.304, "c": 7.069}, "sites": [["K", "2a", 0, 0, 0], ["Li", "4d", 0, 0.5, 0.25], ["V", "2b", 0, 0, 0.5], ["O", "8i", 0.1843, 0.1843, 0.3561]], "relaxed_in": "r²SCAN", "starting_structure": "a calculated one from the Alexandria database"}, "values": {"electron_mass_mₑ": 5.2, "electron_masses_by_direction_mₑ": {"in the ab plane": 6.3, "along c": 3.8}, "electron_density_of_states_mass_mₑ": 4.9, "effective_density_of_conduction_states_at_300_K_per_cm3": 2.7e+20, "conduction_bottom_at": "zone-boundary point k = (0, 0, 1)", "distance_to_the_next_conduction_band_eV": 0.15, "hole_mass_mₑ": 4.4, "hole_masses_by_direction_mₑ": {"in the ab plane": 3.9, "along c": 6.4}, "hole_density_of_states_mass_mₑ": 9.6, "effective_density_of_valence_states_at_300_K_per_cm3": 7.5e+20, "valence_top_at": "zone-boundary point k = (0.5, 0.5, 0)", "distance_to_the_next_valence_band_eV": 0.0}, "ground_state": {"method": "r²SCAN", "program": "dft", "energy_above_hull_meV_per_atom": 48, "magnetic_order": "none"}, "notes_on_the_results": {"on_the_method": {"known_error": "We have no test on bands as narrow as its electrons' and holes', whose masses depend strongly on the functional, and whose real carriers often hop as small polarons."}}, "run_times": {"this_property": ["r²SCAN single point with band energies, 3 runs (8 atoms, 5×5×5 k-mesh): from 9 s (bands at 59 k-points) to 21 s (bands at 280 k-points) on 4 vCPUs (Intel Xeon), summing to 41 s.", "r²SCAN single point with band energies, 2 runs (8 atoms, 5×5×5 k-mesh, bands at 320 k-points): 4 to 13 s each on 16 vCPUs.", "BoltzTraP2, band interpolation and Boltzmann transport (8 atoms, 5 bands, 396 irreducible k-points): 11 s on 4 vCPUs (AMD EPYC).", "Together these used 8.0 vCPU-minutes."]}}